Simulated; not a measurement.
{"formula": "C3H5N5", "space_group": "P2_1/c", "property": "Bader charges", "method": {"name": "r²SCAN+rVV10, with Bader's analysis of the density", "program": "our DFT code", "known_error": "In our tests on over 100 crystals, our DFT code's and VASP's mean charges of an element differed by 0.01 e in the median, and by about 0.3 e at most, in perchlorates, where our DFT code's match a calculation with all the electrons."}, "notes": ["Sites are numbered by element in the order of the structure's list, and are given only where an element's atoms differ by 0.05 e or more.", "A Bader charge is not an oxidation state: in a salt it's usually smaller, and in an alloy it also counts how the atoms share the space.", "Our own script averages the atoms' charges, and gives any maximum of the density on a bond between two like atoms of a non-metal or metalloid to those atoms.", "The remaining notes are on the crystal's structure and ground state.", "In a crystal of molecules, the gap in r²SCAN+rVV10 was typically 35 to 45% narrower than by G₀W₀ in our tests."], "values": {"mean_charges_e": {"C": 1.53, "H": 0.41, "N": -1.32}, "charges_of_unlike_sites_e": {"C1": 1.69, "C2": 1.69, "C3": 1.2, "H1": 0.46, "H2": 0.51, "H3": 0.48, "H4": 0.08, "H5": 0.5}, "mean_basin_volumes_Å3": {"C": 5.4, "H": 3.4, "N": 15.3}}, "structure": {"cell": {"a": 9.838, "b": 3.546, "c": 12.776, "beta": 100.03}, "sites": [["C", "4e", 0.1295, 0.209, 0.1299], ["C", "4e", 0.2969, 0.1748, 0.028], ["C", "4e", 0.3364, 0.547, 0.6958], ["H", "4e", 0.037, 0.7619, 0.7943], ["H", "4e", 0.0598, 0.5604, 0.9219], ["H", "4e", 0.2708, 0.171, 0.3724], ["H", "4e", 0.4055, 0.6772, 0.7619], ["H", "4e", 0.4344, 0.1448, 0.9244], ["N", "4e", 0.0027, 0.1867, 0.641], ["N", "4e", 0.1694, 0.2141, 0.5372], ["N", "4e", 0.2109, 0.0377, 0.2134], ["N", "4e", 0.3383, 0.2286, 0.9355], ["N", "4e", 0.3873, 0.0102, 0.1078]], "relaxed_in": "r²SCAN+rVV10", "starting_structure": "a measured one from the Crystallography Open Database"}, "ground_state": {"method": "r²SCAN+rVV10", "program": "our DFT code", "energy_above_hull_meV_per_atom": 47, "magnetic_order": "none"}, "notes_on_the_results": {"notes": ["The remaining notes are on the crystal's structure and ground state.", "Its volume ends 6% smaller than in the measured structure from which it began. The calculation leaves out thermal and zero-point expansion."]}, "run_times": {"this_property": ["Our DFT code, r²SCAN+rVV10 single point with Bader charges (52 atoms, 96 k-points): 28 s on 16 vCPUs (Intel Xeon)."]}}